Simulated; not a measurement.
{"formula": "TlVO2(SO4)·3H2O", "space_group": "P2_1", "property": "Seebeck coefficient against doping and temperature", "of": {"carriers": "electrons"}, "method": {"name": "Boltzmann equation at a constant relaxation time, on HSE06's bands with spin–orbit coupling, as our own script fitted them to its levels and r²SCAN's", "program": "The DFT code and BoltzTraP2 26.3.1", "known_error": "In our only tests with gaps over 1 eV in r²SCAN, on three oxides and TiCoSb, whose gaps reach 2.2 eV, it fell short of all 14 measured coefficients, typically by a third. Our checks add no k-points between the lines that a note describes, so a value can occasionally be off by several times what they show, above all where many bands cross near an edge, as in a supercell."}, "notes": ["Each mass is that of one parabolic band with as many electrons and the same conductivity or Seebeck coefficient.", "While one sign of carrier conducts, the coefficient depends on how the relaxation time changes with energy, and not on its length. The second set of values has scattering in proportion to the density of states, which in doped crystals missed measurements by more, nearly always falling short, and sometimes had the wrong sign.", "Doping only moves the Fermi level in the static crystal's bands, which is crude at 10²¹ per cm³. Phonon drag and polarons are left out, and whether the crystal can be so doped or so heated isn't calculated.", "The remaining notes are on the crystal's structure and ground state.", "In our tests on thirteen oxides of pentavalent V, the gap in r²SCAN was from 13% narrower than the measured one to 30% wider, and more often wider."], "caution": "Some of these results are doubtful; see the notes after them.", "values": {"net_doping_per_cm3": [1e+18, 1e+19, 1e+20, 1e+21], "seebeck_coefficient_microvolt_per_K": {"300 K": [-738, -540, -343, -150], "600 K": [-785, -586, -388, -186], "900 K": [-797, -599, -400, -196]}, "seebeck_coefficient_with_scattering_by_density_of_states_microvolt_per_K": {"300 K": [-711, -513, -318, -148], "600 K": [-787, -589, -391, -194], "900 K": [-803, -604, -406, -203]}, "seebeck_coefficient_by_axis_microvolt_per_K": {"best conducting": {"300 K": [-747, -548, -351, -158], "600 K": [-790, -592, -393, -190], "900 K": [-801, -602, -403, -199]}, "second": {"300 K": [-679, -481, -282, -82], "600 K": [-719, -520, -321, -155], "900 K": [-776, -578, -379, -177]}, "third": {"300 K": [-711, -512, -314, -116], "600 K": [-754, -556, -357, -114], "900 K": [-739, -541, -342, -135]}}, "conductivity_over_relaxation_time_1e18_per_ohm_m_s": {"300 K": [0.0057, 0.057, 0.57, 5.4], "600 K": [0.005, 0.05, 0.49, 4.7], "900 K": [0.0043, 0.043, 0.42, 4.0]}, "conductivity_over_relaxation_time_by_axis_1e18_per_ohm_m_s": {"best conducting": {"300 K": [0.015, 0.15, 1.5, 14], "600 K": [0.013, 0.13, 1.3, 13], "900 K": [0.012, 0.12, 1.2, 11]}, "second": {"300 K": [0.0015, 0.015, 0.15, 1.0], "600 K": [0.0008, 0.008, 0.078, 0.64], "900 K": [0.00056, 0.0056, 0.055, 0.49]}, "third": {"300 K": [0.0011, 0.011, 0.11, 0.91], "600 K": [0.00074, 0.0074, 0.073, 0.6], "900 K": [0.00051, 0.0051, 0.05, 0.4]}}, "fermi_level_above_the_conduction_band_bottom_eV": {"300 K": [-0.16, -0.1, -0.04, 0.04], "600 K": [-0.37, -0.25, -0.13, 0.0], "900 K": [-0.59, -0.41, -0.23, -0.04]}, "conductivity_mass_in_electron_masses": {"300 K": [4.9, 4.9, 5.0, 5.2], "600 K": [5.7, 5.7, 5.7, 5.9], "900 K": [6.6, 6.6, 6.7, 7.0]}, "seebeck_mass_in_electron_masses": {"300 K": [6.7, 6.7, 6.6, 6.1], "600 K": [4.8, 4.8, 4.7, 4.2], "900 K": [3.5, 3.5, 3.5, 3.1]}, "highest_power_factor_over_relaxation_time_1e10_W_per_m_K2_s": {"300 K": 12, "600 K": 16, "900 K": 15}, "doping_at_that_power_factor_per_cm3": {"300 K": 8e+20, "600 K": 1e+21, "900 K": 1e+21}, "seebeck_coefficient_at_that_power_factor_microvolt_per_K": {"300 K": -169, "600 K": -189, "900 K": -196}, "gap_of_these_bands_eV": 4.06}, "structure": {"cell": {"a": 6.212, "b": 9.797, "c": 6.703, "beta": 107.99}, "sites": [["Tl", "2a", 0.1794, -0.0034, 0.1784], ["V", "2a", 0.123, 0.3418, 0.3765], ["H", "2a", 0.0266, 0.1083, 0.6489], ["H", "2a", 0.1906, 0.613, 0.2675], ["H", "2a", 0.2794, 0.5499, 0.6921], ["H", "2a", 0.3252, 0.4161, 0.8177], ["H", "2a", 0.3897, 0.6881, 0.076], ["H", "2a", 0.4694, 0.1968, 0.6903], ["S", "2a", 0.4141, 0.847, 0.7346], ["O", "2a", 0.0449, 0.2895, 0.137], ["O", "2a", 0.0681, 0.5538, 0.2881], ["O", "2a", 0.1821, 0.2006, 0.5164], ["O", "2a", 0.1787, 0.8725, 0.5882], ["O", "2a", 0.2258, 0.4559, 0.6887], ["O", "2a", 0.3777, 0.7097, 0.2134], ["O", "2a", 0.4402, 0.3886, 0.3977], ["O", "2a", 0.4419, 0.7019, 0.7885], ["O", "2a", 0.4609, 0.9341, 0.9186]], "relaxed_in": "r²SCAN", "starting_structure": "a calculated one from the Materials Project"}, "ground_state": {"method": "r²SCAN", "program": "dft", "energy_above_hull_meV_per_atom": 1, "magnetic_order": "none"}, "notes_on_the_results": {"notes": ["The bands are r²SCAN's, corrected by a fit to HSE06's own levels at 49 k-points. Near the edges the fit misses a point that is left out of it by about 7 meV, on average.", "The bands have a gap of 4.06 eV, against a gap of 2.97 eV in r²SCAN with spin–orbit coupling.", "Within 0.3 eV of their bottom, the conduction bands have minima at the zone-boundary point k = (0.5, 0, 0) (one valley) and at the zone-boundary point k = (0.5, 0.5, 0) (one valley, 0.02 eV higher). Here k is in the reciprocal axes of the conventional cell. Valleys with a barrier of under 15 meV between them count as one. Where two bands cross, the interpolation can make the crossing look like a valley.", "The sums count the calculated bands' states within 1.2 eV of the band edges, with BoltzTraP2's limit on the Fermi function's argument (fd._FD_XMAX) set to 60. For the second set, our script finds the mean squared velocity at each energy in bins of 0.005 meV, on up to eight randomly shifted k-meshes.", "BoltzTraP2 interpolated the bands from 648 k-points that symmetry leaves distinct, and misses further points near the edges by about 1 meV. The crystal's lattice planes lie up to 9.8 Å apart, so each k-point near a band edge was put on a line of 16 across the zone, at right angles to those planes. As a check, the sums were repeated with lines of half as many, and with a Fourier series that is smoother from one line to the next, each time with other random shifts. That changes the given tables of Seebeck coefficients and conductivities by 5% or less, with a coefficient's size taken as at least 86 μV/K and at most 500.", "The values without an axis are for grains of all orientations side by side. In so low a symmetry the axes are the conductivity's principal ones, which are found anew at each doping and temperature. It can conduct under 5% as well along the second and along the third as it does at best, so the coefficient there is of little use.", "The highest power factor is sought among the dopings of 10¹⁷ to 10²¹ per cm³ that give the coefficient the carriers' own sign, and leave the Fermi level within 0.5 eV of the gap. At 900 K it is still rising at one of those limits."]}, "run_times": {"this_property": ["r²SCAN+SOC single point with band energies, 5 runs (36 atoms, 24 k-points): from 46 s (bands at 7 k-points) to 2.8 min (bands at 63 k-points) on 16 vCPUs (Intel Xeon), summing to 7.0 min.", "Gaussian-process model of a hybrid's correction to the bands, 4 runs: 1 to 3 s each on 4 vCPUs (AMD EPYC), summing to 9 s.", "HSE06+SOC single point with band energies, 6 runs (36 atoms, 12 k-points, light settings): from 79 s (bands at 6 k-points) to 4.3 min (bands at 9 k-points) on 32 vCPUs, summing to 19 min.", "r²SCAN+SOC single point with band energies, 7 runs (36 atoms, 24 k-points): from 86 s to 2.5 min (both of those: bands at 74 k-points) on 16 vCPUs (Intel Xeon), summing to 13 min.", "BoltzTraP2, band interpolation and Boltzmann transport, 3 runs (36 atoms, 32 bands): from 24 s (360 irreducible k-points) to 32 s (648 irreducible k-points) on 4 vCPUs (AMD EPYC), summing to 82 s.", "BoltzTraP2, band interpolation and search for valleys (36 atoms, 32 bands, 139 irreducible k-points): 3 s on 4 vCPUs (AMD EPYC).", "Together these used 15 vCPU-hours."]}}